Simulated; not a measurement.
{"compound": "W(C4H6)3", "formula": "C12H18W", "g_per_mol": 346.1, "ligands_with_charges_guessed_from_their_bond_lengths": {"C4H6": "C=CC=C, bound by 4 C in the start"}, "crystal": "This packing is hypothetical. The start is the measured structure of Mo(C4H6)3 (at 100 K, Kaupp et al., 2002, doi:10.1021/om020525v; COD 4077065), with its Mo replaced by W. A real crystal of the compound, if there is one, may pack or join in another way, which would probably make it less volatile. Some of its sites were disordered, and only one of each was kept. As it's used here, it's in P6_3/m and is made of molecules, with 2 C12H18W in a primitive cell.", "method": "Plane-wave PAW DFT in VASP 6.6.1, at 520 eV, without spin–orbit coupling. rev-vdW-DF2 relaxed the crystal, with its cell and in its starting symmetry unless a mode at Γ proved clearly unstable, and the free molecule. r²SCAN-D4, r²SCAN+rVV10 and, in all but the dearest crystals, PBE0-D4 are single points on those structures. The compound is taken to stay this crystal and to evaporate whole: melting, other crystal forms, the loss of a ligand and decomposition weren't calculated, so a value doesn't show that it can be sublimed. Each molecule is in a cube that keeps it over 9 Å from its images, with a dipole correction. The crystal's k-mesh is 2×2×2 for its energies, in a primitive cell of 7.3×7.3×11.3 Å. PBE0's exact exchange is cut off at 7 Å in both phases. No larger or smaller molecule was tried in the vapour. Every method shares rev-vdW-DF2's harmonic vibrations. The crystal has no thermal expansion or disorder, which overstates the entropy of sublimation and the pressure. The gas is ideal, with one conformer and any mirror image. Above its melting point the real pressure is the liquid's, which is lower. The vibrations come from finite differences, of 0.015 Å in the gas and 0.015 Å in the crystal, in a cell of 186 atoms at one k-point, with Phonopy and no dipole–dipole correction. Imaginary modes count as real, and none as under 8 cm⁻¹. By our own approximation, each group that can turn has a weak further spring, so that its entropy tends to a free rotor's and doesn't grow without limit.", "known_errors": ["In a check against measurements, rev-vdW-DF2 met our marks for enthalpies and temperatures, but missed our mark for changes between like compounds. They're mostly halides, carbonyls, cyclopentadienyls and β-diketonates, with no amide or alkoxide. Some vibrations, single points and gases' shapes were redone after its first scores.", "On 69 measured crystals the enthalpy's mean error was 13% in rev-vdW-DF2, 13% in r²SCAN-D4, 19% in r²SCAN+rVV10 and 11% in PBE0-D4, with biases of +8%, +3%, +17% and +3%. Part of that is the measurements', as two of one compound differ by 13% on average, in the 39 that have several. In rev-vdW-DF2 the change between 92 like pairs was off by 14 kJ/mol (81% of its mean size), with the right sign in 40 of the 53 changes of 10 kJ/mol or more.", "On 29, the kelvins at which a measured pressure is reached were off by 8%, 12%, 8% and 12%, in that order of methods, and the pressures by a mean 1.0, 1.6, 1.0 and 1.7 powers of ten. For the 16 metal-organics, hypothetical packings included, log10 of the calculated pressure over the measured one averaged +1.2, +1.9, +0.1 and +2.4, and 9 M(acac)3's entropies of sublimation were 12 to 20% too high, which r²SCAN+rVV10's high enthalpies offset.", "Hypothetical packings were off by 24% in 25 enthalpies and 15% in 6 temperatures, in rev-vdW-DF2. The worst temperature, ZrBr4's, was off by -44%.", "A second DFT program, our DFT code, repeated 44 early crystals' static energies on the same structures. It differed by a mean 1.5% in r²SCAN+rVV10, but was always lower in rev-vdW-DF2: by 4 to 7% for compounds with carbon, and by up to 18% for halides.", "In small crystals, 680 eV (six tested) or finer grids (five) moved the static energies by 0.6% at most. Another 3 Å on the least vacuum and the mesh's least repeat (eleven) moved them by up to 0.3%, or 2% in SbI3. A larger cell for the vibrations moved six crystals' entropies by up to 1.6%, and their lowest optical modes by up to 7%, but in 39 whose first cell had forces of over 0.04 eV/Å it moved the entropy by up to 6%, and in 17 of those a low mode by 10 to 58%. ", "For a random 30 early molecules of over 35 atoms, a longer search of the gas's shapes, from another seed, gained at most 0.6 kJ/mol (0.3% of the static energy). "], "spin": {"net_unpaired_electrons": "0", "about": "No other spin of the crystal's own molecule was calculated."}, "sublimation": [{"change": "W(C4H6)3, crystal → W(C4H6)3, gas", "static_energy_kJ_per_mol": {"rev-vdW-DF2": 95.6, "r²SCAN-D4": 85.7, "r²SCAN+rVV10": 99.8, "PBE0-D4": 82.4, "range": "17.4 kJ/mol, 19% of their mean size"}, "enthalpy_at_298_K_kJ_per_mol": {"rev-vdW-DF2": 90.8, "r²SCAN-D4": 80.9, "r²SCAN+rVV10": 95.0, "PBE0-D4": 77.6, "range": "17.4 kJ/mol, 20% of their mean size"}, "entropy_at_298_K_and_1_bar_J_per_mol_K": 180, "zero_point_change_kJ_per_mol": -1.9}], "vapour_pressure_over_the_crystal": {"°C": [25, 75, 125, 175], "log10_Pa": {"r²SCAN-D4": [0.2, 2.3, 4.9], "r²SCAN+rVV10": [-2.2, 0.1, 1.9, 3.3], "PBE0-D4": [2.8, 4.2, 5.3]}, "K_at_which_it_is_133_Pa_(1_Torr)": {"rev-vdW-DF2": 387, "r²SCAN-D4": 344, "r²SCAN+rVV10": 405, "PBE0-D4": 330, "range": "75 K, 20% of their mean size"}}, "parts_of_the_first_static_energy_kJ_per_mol": {"parting_the_rigid_molecules_in_rev-vdW-DF2": 96.5, "their_relaxing_in_the_gas_in_rev-vdW-DF2": -0.9, "the_D4_term_of_r²SCAN-D4": 58.6, "the_D4_term_of_PBE0-D4": 95.8}, "in_rev-vdW-DF2": {"mean_bonds_Å": {"relaxed_crystal": {"W–C": 2.307}, "gas": {"W–C": 2.306}}, "crystal": {"density_g_per_cm3": 2.224, "short_contacts_between_molecules_Å": {"C···H": 2.76, "H···H": 2.29, "C···C": 3.67}, "lowest_optical_modes_at_Γ_cm-1": "34 34 39 39 46 52 53 53 56 112 133 149", "space_group": "P6_3/m", "hall_symbol": "-P 6c", "cell_Å_and_degrees": [7.256, 7.256, 11.337, 90.0, 90.0, 120.0], "fractional_sites": "W 0.3333 0.6667 0.7500; C 0.1499 0.3860 0.8723; C 0.9898 0.4114 0.8117; H 0.1726 0.2535 0.8449; H 0.1609 0.4097 0.9678; H 0.8873 0.4576 0.8584"}, "gas": {"W(C4H6)3": {"search": "The learned potential OrbMol-v2 relaxed 24 shaken starts, with any groups turned, and no other isomer tried. DFT relaxed the shape that it has in the crystal's start, and the potential's lowest. They ended within 0.3 kJ/mol.", "ligand_atoms_at_bonding_distance": "W has 12 C", "dipole_D": 0.03, "symmetry_within_0.3_Å": {"symmetry_number": 3}, "lowest_modes_cm-1": "115 147 147 174 210 210 289 289 336 346 349 370", "structure_Å": "W 0.000 0.000 0.000; C -2.080 0.875 -0.037; C -0.166 0.944 -2.043; C -0.943 -1.814 0.955; C 0.971 -1.745 -1.051; C 0.152 0.835 2.091; C 2.066 0.904 0.085; C -1.209 2.019 -0.118; C -0.245 2.053 -1.129; C -1.380 -1.863 -0.416; C -0.416 -1.829 -1.426; C 1.143 -0.207 2.050; C 2.107 -0.173 1.039; H -2.590 0.569 -0.958; H -2.714 0.802 0.850; H -1.098 0.622 -2.521; H 0.693 0.925 -2.720; H -0.159 -2.520 1.256; H -1.718 -1.685 1.715; H 1.333 -2.466 -0.308; H 1.688 -1.562 -1.855; H 0.511 1.870 2.047; H -0.678 0.699 2.790; H 2.004 1.924 0.484; H 2.729 0.822 -0.780; H -1.178 2.770 0.674; H 0.522 2.831 -1.107; H -2.435 -1.766 -0.683; H -0.736 -1.704 -2.463; H 1.064 -1.096 2.680; H 2.763 -1.035 0.899"}}}, "run_times": ["r²SCAN single point on a molecule, to choose its spin, in VASP (31 atoms): 56 s on 16 vCPUs (Intel Xeon).", "rev-vdW-DF2 relaxation of a crystal and its cell in VASP (62 atoms): 624 s on 16 vCPUs (AMD EPYC).", "rev-vdW-DF2 force constants of a crystal by finite differences in VASP (186 atoms): 2,079 s on 16 vCPUs (AMD EPYC).", "phonons and free energies from the force constants, in Phonopy (62 atoms): 3 s on 4 vCPUs (Intel Xeon).", "single points on a crystal, up to r²SCAN+rVV10, in VASP (62 atoms): 209 s on 16 vCPUs (Intel Xeon).", "single points on a crystal, up to PBE0, in VASP (62 atoms): 1,400 s on 16 vCPUs (AMD EPYC).", "rev-vdW-DF2 single point on a molecule in its crystal's shape, in VASP (31 atoms): 70 s on 16 vCPUs (AMD EPYC).", "a search of a molecule's shapes, with the learned potential OrbMol-v2 (31 atoms): 78 s on 8 vCPUs (Intel Xeon).", "rev-vdW-DF2 relaxation of a molecule in VASP, 2 runs (31 atoms): 446 to 611 s each on 16 vCPUs (AMD EPYC).", "rev-vdW-DF2 force constants of a molecule by finite differences in VASP (31 atoms): 1,043 s on 16 vCPUs (AMD EPYC).", "single points on a molecule, up to r²SCAN+rVV10, in VASP (31 atoms): 204 s on 16 vCPUs (AMD EPYC).", "single points on a molecule, up to PBE0, in VASP (31 atoms): 151 s on 16 vCPUs (AMD EPYC)."]}